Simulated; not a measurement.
{"formula": "PbBi2S4", "space_group": "Pnma", "property": "the elastic constants, and the bulk, shear and Young's moduli", "method": {"name": "small strains, starting from the crystal as relaxed in OFR2", "program": "VASP 6.6.1", "run_in": "OFR2", "as_run": ["VASP strained the relaxed crystal, in OFR2."], "by_quantity": ["bulk modulus: OFR2, Hill's mean"], "in_general": "The cell is strained slightly along each independent direction, its atoms are relaxed, and the elastic constants are read from the stresses, in the ground state's own method and magnetic order. The moduli are Hill's means for a dense polycrystal at 0 K. They say how a perfect crystal gives at first, and nothing of when it yields or breaks. Our DFT code, VASP or ABINIT gives the forces and stresses, and our own scripts fit the constants to them. Outside our DFT code they also relax the atoms, and they correct VASP's stress for its cutoff."}, "notes": ["VASP strained the relaxed crystal, in OFR2."], "values": {"bulk_modulus_in_GPa": 45, "shear_modulus_in_GPa": 25, "Young's_modulus_in_GPa": 64}, "structure": {"cell": {"a": 11.703, "b": 4.061, "c": 14.498}, "sites": [["Pb", "4c", 0.246, 0.25, 0.1526], ["Bi", "4c", 0.0677, 0.25, 0.8918], ["Bi", "4c", 0.1012, 0.25, 0.4021], ["S", "4c", 0.0161, 0.25, 0.2139], ["S", "4c", 0.0551, 0.25, 0.5914], ["S", "4c", 0.2636, 0.25, 0.8001], ["S", "4c", 0.3366, 0.25, 0.5129]], "relaxed_in": "OFR2", "starting_structure": "a measured one from the Crystallography Open Database"}, "notes_on_the_results": {"notes": ["Elastic constants in GPa (atoms relaxed under strains of about 1%, x along a and y in the plane of a and b): C₁₁ = 56.6, C₁₂ = 33.2, C₁₃ = 19.1, C₂₂ = 95.0, C₂₃ = 44.9, C₃₃ = 85.4, C₄₄ = 38.4, C₅₅ = 21.3, C₆₆ = 24.6.", "A polycrystal, by Hill's mean: bulk modulus 45.2 GPa, shear modulus 25.2 GPa, Young's modulus 63.7 GPa, Poisson's ratio 0.27."]}, "run_times": {"this_calculation": ["The learned potential PET-OMat, finite-difference Hessian to precondition DFT's relaxation, 7 runs (28 atoms): 13 to 15 s each on 4 vCPUs (AMD EPYC), summing to 99 s.", "VASP, OFR2 relaxation in a fixed cell for the elastic constants, 6 runs (28 atoms, 32 k-points): from 19 min (4 steps) to 22 min (5 steps) on 32 vCPUs (AMD EPYC), summing to 2.0 h.", "VASP, OFR2 relaxation in a fixed cell for the elastic constants (28 atoms, 32 k-points, 2 steps): 16 min on 16 vCPUs (AMD EPYC).", "Together these used 69 vCPU-hours."]}}